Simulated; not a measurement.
{"material": "amorphous Zn₇₄Mg₂₆ oxide", "nominal_atomic_percent": {"Mg": 13.0, "O": 50.0, "Zn": 37.0}, "how_its_cells_were_made": "The learned potential PET-MAD-S 1.6 cooled 6 melts of about 100 atoms (starting temperature 2400 to 2700 K) at 53 to 59 K/ps, with its pressure corrected to DFT's, to 45% of their starting temperature, and then to 300 K in a few ps. VASP, in r²SCAN+rVV10 without spin, then relaxed each glass's atoms and volume at 0 K. Springs kept the hot anions from pairing. So fast a quench leaves more disorder than a real glass has, and the composition may really crystallise or unmix.", "cell": "Number 5 of 6. One cell's values scatter about the glass's.", "atoms_in_the_cell": {"Mg": 13, "O": 50, "Zn": 37}, "structure": {"method": "A learned potential's quench, last relaxed in r²SCAN+rVV10 by our DFT code.", "cubic_cell_side_angstrom": 10.711, "positions_angstrom": {"Mg": [[6.05, 6.63, 4.73], [4.54, 2.36, 2.58], [8.6, 7.59, 9.7], [1.4, 2.07, 5.1], [0.98, 6.83, 8.4], [3.04, 7.65, 3.76], [3.29, 7.08, 6.9], [6.78, 4.07, 3.2], [6.71, 6.28, 0.72], [3.17, 1.91, 10.29], [1.13, 7.46, 1.08], [9.18, 5.2, 1.57], [6.88, 1.29, 5.02]], "O": [[8.7, 9.48, 10.15], [4.9, 4.06, 8.14], [2.49, 8.74, 10.61], [6.57, 10.12, 5.14], [0.03, 6.29, 2.31], [1.82, 8.37, 7.36], [6.92, 6.74, 9.34], [2.47, 0.61, 1.17], [6.58, 4.78, 5.1], [8.79, 4.25, 3.41], [6.41, 2.02, 3.25], [6.09, 6.82, 2.7], [0.13, 9.16, 1.6], [7.62, 9.74, 2.39], [4.71, 2.17, 0.67], [0.81, 10.63, 9.25], [5.68, 9.32, 0.27], [4.34, 7.43, 5.3], [3.68, 0.34, 9.19], [3.11, 1.63, 3.73], [2.81, 6.82, 1.99], [3.78, 10.51, 6.22], [0.29, 1.38, 3.41], [6.31, 9.95, 8.35], [9.61, 1.69, 8.48], [8.54, 6.99, 0.85], [10.04, 6.26, 5.46], [4.67, 4.21, 3.16], [1.85, 9.26, 4.11], [4.83, 5.82, 0.2], [1.69, 3.74, 1.39], [9.12, 9.45, 7.16], [7.23, 4.44, 1.21], [2.19, 5.72, 4.4], [4.38, 9.25, 3.12], [9.77, 9.07, 4.4], [8.2, 4.16, 7.23], [8.77, 1.45, 5.31], [4.2, 7.27, 8.59], [2.03, 5.58, 7.31], [9.75, 6.76, 8.38], [1.93, 2.95, 9.14], [7.58, 1.51, 0.21], [1.4, 6.24, 10.21], [0.88, 0.67, 6.38], [0.02, 3.39, 5.6], [5.73, 1.87, 6.47], [2.9, 3.13, 5.96], [7.48, 7.64, 5.64], [9.72, 4.23, 10.37]], "Zn": [[3.55, 4.39, 4.67], [8.97, 5.04, 8.72], [1.94, 9.76, 6.01], [1.65, 5.23, 2.59], [3.0, 3.96, 7.77], [1.05, 4.34, 10.33], [1.07, 10.19, 0.34], [3.93, 10.07, 0.25], [9.33, 2.63, 6.81], [9.64, 2.68, 3.99], [9.85, 10.62, 5.8], [8.96, 8.81, 1.32], [10.36, 7.27, 3.86], [9.25, 7.55, 6.64], [7.05, 10.51, 10.1], [5.89, 8.67, 2.11], [0.93, 1.56, 8.19], [9.0, 2.5, 10.1], [8.54, 5.03, 5.3], [6.23, 3.14, 0.4], [9.67, 10.39, 8.76], [5.66, 8.31, 9.21], [5.36, 5.63, 9.0], [2.98, 10.51, 3.02], [4.43, 5.76, 2.06], [7.18, 9.28, 6.8], [4.03, 1.62, 5.54], [6.23, 3.78, 6.78], [3.28, 6.89, 10.39], [0.25, 10.13, 3.29], [7.26, 0.86, 2.03], [2.44, 9.56, 8.72], [1.58, 2.08, 2.19], [4.95, 0.51, 7.74], [7.85, 9.0, 4.2], [0.9, 5.11, 5.8], [4.82, 9.34, 5.06]]}}, "density": {"method": "The volume that VASP's r²SCAN+rVV10 gave after the learned potential's quench.", "known_error": "It was 4% from the measured density (root mean square) in 45 oxide glasses and dense films.", "g_per_cm3": 4.78}, "thermal_conductivity": {"method": "Calculated by the harmonic theory of Allen and Feldman, in r²SCAN+rVV10 without spin, by our plane-wave PAW DFT code. That relaxed the cell's atoms again at its volume, to 0.003 eV/Å, and found its force constants by perturbation theory, at 500 eV and Γ. They were interpolated to 4×4×4 wavevectors, with the long-ranged forces of the Born charges. A mode's diffusivity sums its couplings to the others by the heat flux, and we gave that sum's delta function a Gaussian's standard deviation of 1.1 meV, which is four spacings of the lower half of the modes. The modes have Bose–Einstein statistics, and the structure is frozen at every temperature. Anharmonicity, the long free paths of sound waves, any electrons' heat and a film's interfaces are left out.", "known_error": "It usually reads low, and it failed its check on films. For about 55 bulk oxide glasses at room temperature, it gave a median 0.8 of the measured value, and 0.65 to 1.1 for eight in ten. About a quarter of those were measured as diffusivities, which we multiplied by our own heat capacities. For 19 oxide and nitride films the median was 0.8 too, but that range was 0.5 to 1.6, and it predicted the changes between one laboratory's films no better than assuming none. In–Zn and In–Ga–Zn oxides read 0.45 to 0.75, and no oxide of Hf or Zr could be checked. Other temperatures are nearly unchecked, and the cold values can be much lower still, as Si₃N₄'s was at 100 K.", "at_300_k_w_per_m_k": 0.762, "along_x_y_and_z_at_300_k_w_per_m_k": [0.749, 0.721, 0.815], "by_temperature_w_per_m_k": {"100 K": 0.43, "150 K": 0.563, "200 K": 0.655, "250 K": 0.718, "300 K": 0.762, "400 K": 0.814, "500 K": 0.842, "600 K": 0.858}}, "dielectric_response": {"method": "Perturbation theory in r²SCAN+rVV10 by our DFT code, on a shifted 2×2×2 mesh, with the ions' part from the harmonic modes at Γ. One soft mode can dominate that part in a cell.", "known_error": "These weren't themselves checked against measurements. In 356 oxide cells both constants were a median 2% above those of a method in VASP, whose static constant erred by about 25% against measured oxides. That one was 1.6 to 1.8 times too high for five of nine films with much La or Zr, and only 0.4 to 0.6 of the four highest measured constants, those of Nb₂O₅, SrTa₂O₆, LaLuO₃ and a bismuth borate.", "electronic_dielectric_constant": 3.85, "static_dielectric_constant": 10.4, "mean_born_charges_e": {"Mg": 1.96, "O": -1.98, "Zn": 1.99}}, "run_times": ["r²SCAN+rVV10 relaxation, perturbation theory with a field and Allen–Feldman sums in our DFT code (100 atoms): 557 s on 16 vCPUs (AMD EPYC)."]}